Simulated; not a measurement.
{"series": "Guests in place of W at 0.0 and 4.6 Å in W(100)", "what_changes": "the guest", "about": "These values are gathered from the members' own records, and the series may have further members that aren't given here. A pair of members is compared in the methods that have both. The methods disagree on it if two put it in opposite orders, each by more than any stated margin, and it's otherwise too close to tell if one is within that margin. Signs are counted likewise. A percentage is null where the mean size is within the margin. Agreement between methods doesn't show that they're right.", "quantities": [{"quantity": "the formation energy at the inner site, in eV", "methods_and_checks": ["Plane-wave PAW DFT in VASP 6.6.1, with its usual datasets at 450 eV. rev-vdW-DF2 made the structures, from the proposals of the learned potential PET-MAD. RPBE, BEEF-vdW and r²SCAN+rVV10 are single points on those, with all lengths scaled to each one's own lattice. The face is an ideal one, in a small cell with no other defect, and energies are electronic unless they say otherwise. The outer site is that element's outermost, and the inner one the deepest that was calculated on the same sublattice, each with its depth under the face's outermost atoms. B, C, N, O, P, S, the halogens, Ga, As, In and Sb are counted from their hydrides less H2, H from H2, Mn from its free atom, and the rest from their solids. Our check against measurements, mostly quoted ones, had only lone atoms in pure metals, with no halogen and only two on a lattice site. It added the interstitials' zero-point energies. For the deepest H's energy against the enthalpy of solution in the bulk, in 14 cases (H), rev-vdW-DF2 was off by a mean 0.11 eV (24% of their mean size), and by 21% in the changes between them, which met our mark. The first figure is 42% in RPBE, 52% in BEEF-vdW and 23% in r²SCAN+rVV10. For the face's state against the deepest, beside the enthalpy of segregation, in 15 cases (C, S, Si and H), rev-vdW-DF2 was off by a mean 0.29 eV (23% of their mean size), and by 56% in the changes between them, which missed our mark. The first figure is 25% in RPBE, 25% in BEEF-vdW and 30% in r²SCAN+rVV10. Those on a lattice site were off by 0.70 eV (50%) and 0.75 eV (79%), against measurements that we had marked beforehand as weak."], "members": [{"member": "H", "note": "At 0.0 Å the guest lies 1.2 Å off the site, at the side of the vacancy, whose own cost these energies include. At 4.6 Å the guest lies 1.3 Å off the site, at the side of the vacancy, whose own cost these energies include. The state at 0.0 Å isn't the lowest that was found. A structure with the guest over 2.4 Å from the site lies 0.09 eV lower, in rev-vdW-DF2 on the structures' mesh, and such structures weren't sought for themselves. The state at 1.5 Å isn't the lowest that was found. A structure with one of the film's atoms moved by over 1.5 Å lies 2.50 eV lower, in rev-vdW-DF2 on the structures' mesh, and such structures weren't sought for themselves.", "rev-vdW-DF2": 3.39, "RPBE": 3.39, "BEEF-vdW": 3.65, "r²SCAN+rVV10": 3.63}, {"member": "B", "note": "At 0.0 Å the guest lies 0.8 Å off the site, beside or over the vacancy, rather than in it. At 4.6 Å the guest lies 0.9 Å off the site, beside or over the vacancy, rather than in it.", "rev-vdW-DF2": 1.91, "RPBE": 2.11, "BEEF-vdW": 2.18, "r²SCAN+rVV10": 2.23}, {"member": "C", "note": "At 0.0 Å the guest lies 1.0 Å off the site, beside or over the vacancy, rather than in it. At 4.6 Å the guest lies 1.5 Å off the site, beside or over the vacancy, rather than in it. The state at 0.0 Å isn't the lowest that was found. A structure with the guest over 2.4 Å from the site lies 0.52 eV lower, in rev-vdW-DF2 on the structures' mesh, and such structures weren't sought for themselves. The state at 1.5 Å isn't the lowest that was found. A structure with one of the film's atoms moved by over 1.5 Å lies 1.28 eV lower, in rev-vdW-DF2 on the structures' mesh, and such structures weren't sought for themselves.", "rev-vdW-DF2": 4.04, "RPBE": 4.39, "BEEF-vdW": 4.34, "r²SCAN+rVV10": 4.62}, {"member": "N", "note": "At 0.0 Å the guest lies 1.1 Å off the site, beside or over the vacancy, rather than in it. At 4.6 Å the guest lies 1.5 Å off the site, beside or over the vacancy, rather than in it. The state at 0.0 Å isn't the lowest that was found. A structure with the guest over 2.4 Å from the site lies 1.02 eV lower, in rev-vdW-DF2 on the structures' mesh, and such structures weren't sought for themselves. The state at 1.5 Å isn't the lowest that was found. A structure with one of the film's atoms moved by over 1.5 Å lies 1.54 eV lower, in rev-vdW-DF2 on the structures' mesh, and such structures weren't sought for themselves.", "rev-vdW-DF2": 2.78, "RPBE": 3.29, "BEEF-vdW": 3.23, "r²SCAN+rVV10": 3.29}, {"member": "O", "note": "At 0.0 Å the guest lies 1.7 Å off the site, beside or over the vacancy, rather than in it. At 4.6 Å the guest lies 1.4 Å off the site, beside or over the vacancy, rather than in it. The state at 0.0 Å isn't the lowest that was found. A structure with the guest over 2.4 Å from the site lies 0.83 eV lower, in rev-vdW-DF2 on the structures' mesh, and such structures weren't sought for themselves. The state at 1.5 Å isn't the lowest that was found. A structure with one of the film's atoms moved by over 1.5 Å lies 2.32 eV lower, in rev-vdW-DF2 on the structures' mesh, and such structures weren't sought for themselves.", "rev-vdW-DF2": 3.25, "RPBE": 3.79, "BEEF-vdW": 3.67, "r²SCAN+rVV10": 3.62}, {"member": "F", "note": "At 4.6 Å the guest lies 0.9 Å off the site, beside or over the vacancy, rather than in it. The state at 1.5 Å isn't the lowest that was found. A structure with one of the film's atoms moved by over 1.5 Å lies 5.85 eV lower, in rev-vdW-DF2 on the structures' mesh, and such structures weren't sought for themselves.", "rev-vdW-DF2": 4.95, "RPBE": 5.36, "BEEF-vdW": 5.21, "r²SCAN+rVV10": 5.2}, {"member": "Mg", "rev-vdW-DF2": 1.65, "RPBE": 1.66, "BEEF-vdW": 1.69, "r²SCAN+rVV10": 1.77}, {"member": "Al"}, {"member": "Si", "BEEF-vdW": 0.9}, {"member": "P", "note": "The state at 0.0 Å isn't the lowest that was found. A structure with the guest over 2.4 Å from the site lies 0.67 eV lower, in rev-vdW-DF2 on the structures' mesh, and such structures weren't sought for themselves.", "rev-vdW-DF2": 1.41, "RPBE": 1.98, "BEEF-vdW": 1.69, "r²SCAN+rVV10": 1.82}, {"member": "S", "note": "At 0.0 Å the guest lies 1.5 Å off the site, beside or over the vacancy, rather than in it. The state at 0.0 Å isn't the lowest that was found. A structure with the guest over 2.4 Å from the site lies 1.13 eV lower, in rev-vdW-DF2 on the structures' mesh, and such structures weren't sought for themselves.", "rev-vdW-DF2": 2.62, "RPBE": 3.29, "BEEF-vdW": 3.03, "r²SCAN+rVV10": 3.22}, {"member": "Cl", "rev-vdW-DF2": 5.09, "RPBE": 5.85, "BEEF-vdW": 5.63, "r²SCAN+rVV10": 5.77}, {"member": "Sc"}, {"member": "Ti"}, {"member": "Ni", "rev-vdW-DF2": 1.15, "RPBE": 1.12, "BEEF-vdW": 1.17, "r²SCAN+rVV10": 1.34}, {"member": "Cu", "note": "The state at 0.0 Å has a whole plane of the film shifted sideways by 0.3 Å, so its energy may depend on the slab's size.", "rev-vdW-DF2": 1.65, "RPBE": 1.63, "BEEF-vdW": 1.69, "r²SCAN+rVV10": 1.77}, {"member": "Zn", "note": "The state at 0.0 Å has a whole plane of the film shifted sideways by 0.3 Å, so its energy may depend on the slab's size.", "rev-vdW-DF2": 1.43, "RPBE": 1.45, "BEEF-vdW": 1.49, "r²SCAN+rVV10": 1.46}, {"member": "Ga", "RPBE": -0.04}, {"member": "Ge", "rev-vdW-DF2": 1.5, "RPBE": 1.55, "BEEF-vdW": 1.59, "r²SCAN+rVV10": 1.53}, {"member": "As", "note": "The state at 0.0 Å isn't the lowest that was found. A structure with the guest over 2.4 Å from the site lies 0.56 eV lower, in rev-vdW-DF2 on the structures' mesh, and such structures weren't sought for themselves. The state at 1.5 Å isn't the lowest that was found. A structure with the guest over 2.4 Å from the site lies 1.29 eV lower, in rev-vdW-DF2 on the structures' mesh, and such structures weren't sought for themselves.", "rev-vdW-DF2": 1.26, "RPBE": 1.82, "BEEF-vdW": 1.5, "r²SCAN+rVV10": 1.62}, {"member": "Br", "note": "The state at 4.6 Å may be a magnet, as its test with spin gave no usable energy.", "rev-vdW-DF2": 5.18, "RPBE": 5.96, "BEEF-vdW": 5.71, "r²SCAN+rVV10": 5.95}, {"member": "Nb"}, {"member": "Mo", "rev-vdW-DF2": -0.05, "RPBE": -0.05, "BEEF-vdW": -0.05, "r²SCAN+rVV10": -0.04}, {"member": "Ru"}, {"member": "Rh", "note": "The state at 0.0 Å has a whole plane of the film shifted sideways by 0.3 Å, so its energy may depend on the slab's size.", "RPBE": 0.7}, {"member": "Ag", "rev-vdW-DF2": 2.53, "RPBE": 2.66, "BEEF-vdW": 2.76, "r²SCAN+rVV10": 2.76}, {"member": "In"}, {"member": "Sn", "rev-vdW-DF2": 2.14, "RPBE": 2.27, "BEEF-vdW": 2.24, "r²SCAN+rVV10": 2.12}, {"member": "Sb", "rev-vdW-DF2": 1.07, "RPBE": 1.59, "BEEF-vdW": 1.23, "r²SCAN+rVV10": 1.16}, {"member": "I", "rev-vdW-DF2": 5.14, "RPBE": 5.91, "BEEF-vdW": 5.54, "r²SCAN+rVV10": 5.77}, {"member": "Hf", "BEEF-vdW": 0.2, "r²SCAN+rVV10": 0.2}, {"member": "Ta", "note": "The state at 0.0 Å has a whole plane of the film shifted sideways by 0.5 Å, so its energy may depend on the slab's size.", "r²SCAN+rVV10": -0.3}, {"member": "Ir", "RPBE": 0.5}, {"member": "Pt"}]}, {"quantity": "the energy at the outer site over that at the inner, in eV", "methods_and_checks": ["Plane-wave PAW DFT in VASP 6.6.1, with its usual datasets at 450 eV. rev-vdW-DF2 made the structures, from the proposals of the learned potential PET-MAD. RPBE, BEEF-vdW and r²SCAN+rVV10 are single points on those, with all lengths scaled to each one's own lattice. The face is an ideal one, in a small cell with no other defect, and energies are electronic unless they say otherwise. The outer site is that element's outermost, and the inner one the deepest that was calculated on the same sublattice, each with its depth under the face's outermost atoms. B, C, N, O, P, S, the halogens, Ga, As, In and Sb are counted from their hydrides less H2, H from H2, Mn from its free atom, and the rest from their solids. Our check against measurements, mostly quoted ones, had only lone atoms in pure metals, with no halogen and only two on a lattice site. It added the interstitials' zero-point energies. For the deepest H's energy against the enthalpy of solution in the bulk, in 14 cases (H), rev-vdW-DF2 was off by a mean 0.11 eV (24% of their mean size), and by 21% in the changes between them, which met our mark. The first figure is 42% in RPBE, 52% in BEEF-vdW and 23% in r²SCAN+rVV10. For the face's state against the deepest, beside the enthalpy of segregation, in 15 cases (C, S, Si and H), rev-vdW-DF2 was off by a mean 0.29 eV (23% of their mean size), and by 56% in the changes between them, which missed our mark. The first figure is 25% in RPBE, 25% in BEEF-vdW and 30% in r²SCAN+rVV10. Those on a lattice site were off by 0.70 eV (50%) and 0.75 eV (79%), against measurements that we had marked beforehand as weak."], "members": [{"member": "H", "note": "At 0.0 Å the guest lies 1.2 Å off the site, at the side of the vacancy, whose own cost these energies include. At 4.6 Å the guest lies 1.3 Å off the site, at the side of the vacancy, whose own cost these energies include. The state at 0.0 Å isn't the lowest that was found. A structure with the guest over 2.4 Å from the site lies 0.09 eV lower, in rev-vdW-DF2 on the structures' mesh, and such structures weren't sought for themselves. The state at 1.5 Å isn't the lowest that was found. A structure with one of the film's atoms moved by over 1.5 Å lies 2.50 eV lower, in rev-vdW-DF2 on the structures' mesh, and such structures weren't sought for themselves.", "rev-vdW-DF2": -3.53, "RPBE": -3.42, "BEEF-vdW": -3.62, "r²SCAN+rVV10": -3.75}, {"member": "B", "note": "At 0.0 Å the guest lies 0.8 Å off the site, beside or over the vacancy, rather than in it. At 4.6 Å the guest lies 0.9 Å off the site, beside or over the vacancy, rather than in it.", "rev-vdW-DF2": -3.63, "RPBE": -3.57, "BEEF-vdW": -3.71, "r²SCAN+rVV10": -3.96}, {"member": "C", "note": "At 0.0 Å the guest lies 1.0 Å off the site, beside or over the vacancy, rather than in it. At 4.6 Å the guest lies 1.5 Å off the site, beside or over the vacancy, rather than in it. The state at 0.0 Å isn't the lowest that was found. A structure with the guest over 2.4 Å from the site lies 0.52 eV lower, in rev-vdW-DF2 on the structures' mesh, and such structures weren't sought for themselves. The state at 1.5 Å isn't the lowest that was found. A structure with one of the film's atoms moved by over 1.5 Å lies 1.28 eV lower, in rev-vdW-DF2 on the structures' mesh, and such structures weren't sought for themselves.", "rev-vdW-DF2": -3.24, "RPBE": -3.2, "BEEF-vdW": -3.4, "r²SCAN+rVV10": -3.64}, {"member": "N", "note": "At 0.0 Å the guest lies 1.1 Å off the site, beside or over the vacancy, rather than in it. At 4.6 Å the guest lies 1.5 Å off the site, beside or over the vacancy, rather than in it. The state at 0.0 Å isn't the lowest that was found. A structure with the guest over 2.4 Å from the site lies 1.02 eV lower, in rev-vdW-DF2 on the structures' mesh, and such structures weren't sought for themselves. The state at 1.5 Å isn't the lowest that was found. A structure with one of the film's atoms moved by over 1.5 Å lies 1.54 eV lower, in rev-vdW-DF2 on the structures' mesh, and such structures weren't sought for themselves.", "rev-vdW-DF2": -3.16, "RPBE": -3.13, "BEEF-vdW": -3.34, "r²SCAN+rVV10": -3.51}, {"member": "O", "note": "At 0.0 Å the guest lies 1.7 Å off the site, beside or over the vacancy, rather than in it. At 4.6 Å the guest lies 1.4 Å off the site, beside or over the vacancy, rather than in it. The state at 0.0 Å isn't the lowest that was found. A structure with the guest over 2.4 Å from the site lies 0.83 eV lower, in rev-vdW-DF2 on the structures' mesh, and such structures weren't sought for themselves. The state at 1.5 Å isn't the lowest that was found. A structure with one of the film's atoms moved by over 1.5 Å lies 2.32 eV lower, in rev-vdW-DF2 on the structures' mesh, and such structures weren't sought for themselves.", "rev-vdW-DF2": -4.13, "RPBE": -4.25, "BEEF-vdW": -4.37, "r²SCAN+rVV10": -4.42}, {"member": "Mg", "rev-vdW-DF2": -3.2, "RPBE": -3.03, "BEEF-vdW": -3.11, "r²SCAN+rVV10": -3.33}, {"member": "Al", "rev-vdW-DF2": -2.0, "RPBE": -1.81, "BEEF-vdW": -1.86, "r²SCAN+rVV10": -1.85}, {"member": "Si", "rev-vdW-DF2": -2.48, "RPBE": -2.4, "BEEF-vdW": -2.45, "r²SCAN+rVV10": -2.59}, {"member": "P", "note": "The state at 0.0 Å isn't the lowest that was found. A structure with the guest over 2.4 Å from the site lies 0.67 eV lower, in rev-vdW-DF2 on the structures' mesh, and such structures weren't sought for themselves.", "rev-vdW-DF2": -3.65, "RPBE": -3.7, "BEEF-vdW": -3.77, "r²SCAN+rVV10": -4.04}, {"member": "S", "note": "At 0.0 Å the guest lies 1.5 Å off the site, beside or over the vacancy, rather than in it. The state at 0.0 Å isn't the lowest that was found. A structure with the guest over 2.4 Å from the site lies 1.13 eV lower, in rev-vdW-DF2 on the structures' mesh, and such structures weren't sought for themselves.", "rev-vdW-DF2": -4.67, "RPBE": -4.8, "BEEF-vdW": -4.87, "r²SCAN+rVV10": -5.19}, {"member": "Sc", "rev-vdW-DF2": -2.71, "RPBE": -2.7, "BEEF-vdW": -2.69, "r²SCAN+rVV10": -2.99}, {"member": "Ti", "rev-vdW-DF2": -0.9, "BEEF-vdW": -0.9, "r²SCAN+rVV10": -0.98}, {"member": "Ni", "rev-vdW-DF2": -1.96, "RPBE": -1.88, "BEEF-vdW": -1.93, "r²SCAN+rVV10": -1.82}, {"member": "Cu", "note": "The state at 0.0 Å has a whole plane of the film shifted sideways by 0.3 Å, so its energy may depend on the slab's size.", "rev-vdW-DF2": -2.2, "RPBE": -2.13, "BEEF-vdW": -2.21, "r²SCAN+rVV10": -2.07}, {"member": "Zn", "note": "The state at 0.0 Å has a whole plane of the film shifted sideways by 0.3 Å, so its energy may depend on the slab's size.", "rev-vdW-DF2": -2.44, "RPBE": -2.35, "BEEF-vdW": -2.44, "r²SCAN+rVV10": -2.27}, {"member": "Ga", "rev-vdW-DF2": -2.59, "RPBE": -2.48, "BEEF-vdW": -2.58, "r²SCAN+rVV10": -2.43}, {"member": "Ge", "rev-vdW-DF2": -3.18, "RPBE": -3.11, "BEEF-vdW": -3.22, "r²SCAN+rVV10": -3.25}, {"member": "As", "note": "The state at 0.0 Å isn't the lowest that was found. A structure with the guest over 2.4 Å from the site lies 0.56 eV lower, in rev-vdW-DF2 on the structures' mesh, and such structures weren't sought for themselves. The state at 1.5 Å isn't the lowest that was found. A structure with the guest over 2.4 Å from the site lies 1.29 eV lower, in rev-vdW-DF2 on the structures' mesh, and such structures weren't sought for themselves.", "rev-vdW-DF2": -3.91, "RPBE": -3.92, "BEEF-vdW": -4.0, "r²SCAN+rVV10": -4.23}, {"member": "Nb", "rev-vdW-DF2": -0.7, "RPBE": -0.69, "BEEF-vdW": -0.71}, {"member": "Mo", "rev-vdW-DF2": -0.35, "RPBE": -0.37}, {"member": "Ru", "rev-vdW-DF2": -1.18, "RPBE": -1.21, "BEEF-vdW": -1.27, "r²SCAN+rVV10": -1.16}, {"member": "Rh", "note": "The state at 0.0 Å has a whole plane of the film shifted sideways by 0.3 Å, so its energy may depend on the slab's size.", "rev-vdW-DF2": -1.91, "RPBE": -1.94, "BEEF-vdW": -2.01, "r²SCAN+rVV10": -1.93}, {"member": "Ag", "rev-vdW-DF2": -3.1, "RPBE": -3.15, "BEEF-vdW": -3.25, "r²SCAN+rVV10": -3.03}, {"member": "In", "rev-vdW-DF2": -3.76, "RPBE": -3.69, "BEEF-vdW": -3.78, "r²SCAN+rVV10": -3.63}, {"member": "Sn", "rev-vdW-DF2": -4.08, "RPBE": -4.01, "BEEF-vdW": -4.1, "r²SCAN+rVV10": -4.11}, {"member": "Sb", "rev-vdW-DF2": -4.51, "RPBE": -4.43, "BEEF-vdW": -4.49, "r²SCAN+rVV10": -4.63}, {"member": "Hf", "rev-vdW-DF2": -1.66, "RPBE": -1.65, "BEEF-vdW": -1.64, "r²SCAN+rVV10": -1.77}, {"member": "Ta", "note": "The state at 0.0 Å has a whole plane of the film shifted sideways by 0.5 Å, so its energy may depend on the slab's size.", "RPBE": -0.4}, {"member": "Ir", "rev-vdW-DF2": -1.53, "RPBE": -1.58, "BEEF-vdW": -1.64, "r²SCAN+rVV10": -1.53}, {"member": "Pt", "rev-vdW-DF2": -2.29, "RPBE": -2.31, "BEEF-vdW": -2.38, "r²SCAN+rVV10": -2.21}]}]}